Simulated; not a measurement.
{"formula": "ScRuAs", "space_group": "P-62m", "property": "optical response and colour of a metal", "method": {"name": "r²SCAN", "program": "dft", "known_error": "In our tests on 21 metals, its reflectance near 633 nm missed the measured one by 4 percentage points in the median, but by 19 to 28 in copper, TiN and AuAl₂, and in an earlier test by 38 in VN."}, "notes": ["The spectrum is that of independent particles, without local fields or spin–orbit coupling. The free electrons' damping isn't calculated, but taken as 0.1 eV. The transitions between bands are smeared by 0.1 eV, and their lifetimes, which would smooth peaks and dips, are left out.", "A reflectance is a flat surface's at normal incidence, and the colour is that of its mirror reflection in daylight. They and ε are means over polarisations. The film is free-standing and has that mean ε, and the sunlight is AM1.5G. The sphere is far smaller than the wavelength, and a value for a range is a mean over photon energy.", "The lowest plasmon is taken as the first energy at which ε₁ rises through zero with an ε₂ under 2, or under 5 if that zero is sharp. The strongest peak of energy loss can lie far higher. Over 8 eV ε₁ often grazes zero, so the plasmon can be many eV wide, and another zero could have counted. Its energy hasn't been tested against measurement."], "caution": "Some of these results are doubtful; see the notes after them.", "structure": {"cell": {"a": 6.694, "c": 3.745}, "sites": [["Sc", "3f", 0.4091, 0, 0], ["Ru", "3g", 0.7565, 0, 0.5], ["As", "1a", 0, 0, 0], ["As", "2d", "1/3", "2/3", 0.5]], "relaxed_in": "r²SCAN", "starting_structure": "a calculated one, made by putting other elements into a structure from the Materials Project or the Crystallography Open Database and relaxing it with the learned potential PET-OMat"}, "values": {"unscreened_plasma_energy_of_free_electrons_eV": 3.84, "least_unscreened_plasma_energy_over_polarisations_eV": 1.43, "polarisation_of_plasmon_and_onset": "along c", "lowest_plasmon_eV": 20.26, "interband_onset_eV": null, "reflectance_percent": {"450 nm": 47, "550 nm": 45, "633 nm": 48, "650 nm": 48}, "permittivity_at_633_nm": {"ε1": 9.0, "ε2": 19}, "interband_ε2": {"0.5 eV": 7.1, "0.75 eV": 8.2, "1 eV": 18, "1.25 eV": 14, "1.5 eV": 17, "2 eV": 18, "3 eV": 20, "5 eV": 7.7}, "colour_CIELAB": {"L*": 74, "a*": 1, "b*": -2, "C*": 2}, "sunlight_absorbed_by_an_opaque_piece_percent": 48, "daylight_through_a_10_nm_film_percent": 24, "width_of_hyperbolic_range_eV": 0.78, "absorption_of_a_small_sphere_in_water_um2_per_um3": {"400 to 700 nm": 11, "700 to 1350 nm": 5.6}, "mean_interband_ε2_from_800_to_2500_nm": 13}, "ground_state": {"method": "r²SCAN", "program": "dft", "energy_above_hull_meV_per_atom": 0, "magnetic_order": "none"}, "notes_on_the_results": {"notes": ["The free electrons' plasma energy is 3.84 eV (1.4 across c and 6.3 along c). The plasmon is given for light polarised along c, where the crystal conducts best. That polarisation's ε₁ first rises through zero at 1.52 eV, but with an ε₂ of 7.0 that is too damped to count as a plasmon. The lowest zero that is sharp, or has little loss, is the plasmon at 20.26 eV.", "Up to 8 eV, the mean ε₂ of the transitions between bands has local peaks of 18 at 1.0 eV, 20 at 1.9 eV, 21 at 2.9 eV and 10 at 5.7 eV. For light polarised along c, the ε₂ of the transitions between bands is already over 1 at 0.3 eV, the lowest energy that is looked at, so no onset is given. A clear window, in which it stays under 1 just above the plasmon, is looked for only where the plasmon lies under 5 eV.", "At 633 nm, depending on the polarisation, it reflects 51% across c and 42% along c, a contrast of 9 points.", "Between 0.5 and 5 eV, a small sphere of it in water absorbs with its most prominent peak at 1.42 eV, where its cross-section for each volume is 9.5 μm² per μm³ and ε is −3.3 + 6.6i for the polarisation that absorbs most. By 5 eV that cross-section has risen further, to 58. The sphere's plasmon needs ε₁ near −3.5 and a small ε₂.", "From 0.3 eV, the lowest energy that is looked at, to 1.08 eV the crystal is hyperbolic: ε₁ is negative for one polarisation and positive for another, and in both larger in size than ε₂. The loss matters least at 0.68 eV, where ε is 28 + 8.4i across c and −67 + 20i along c. Its upper end is set by the positive ε₁, and just beyond it ε is 23 + 23i across c.", "Its free electrons move almost only along one direction. Such a metal often opens a gap by a Peierls distortion, which needs a larger cell or less symmetry than the relaxation allows."]}, "run_times": {"this_property": ["r²SCAN single point with independent-particle optics (9 atoms, 588 k-points, 74 empty bands, k·p interpolation between the k-points): 72 min on 4 vCPUs (AMD EPYC)."]}}